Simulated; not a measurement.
{"material": "amorphous B₀.₆Al₀.₄O₁.₅ on monolayer WSe₂", "family": "amorphous insulators on monolayer channels", "design": {"channel": "WSe2", "host": "B", "guest": "Al", "share": 0.4, "nitrogen": 0}, "what": "one periodic stack of amorphous B₀.₆Al₀.₄O₁.₅ and monolayer WSe₂, with two interfaces", "formula": "Al24W12B36H8O94Se24", "method": "A stack is periodic, with one perfect trigonal prismatic sheet of 12 formula units between the two faces of a film of the insulator. The film was melted and quenched alone by the learned potential PET-MAD, with every mass set to 25 u, and four hydrogens on each face, which extra anions balance (two H₂O in an oxide). Restraints kept it within 21 Å, the anions apart, and each hydrogen on an anion near its face. That potential, with D3's dispersion, laid the sheet on the film and set the stack's height. Then r²SCAN+rVV10 relaxed its atoms for up to about eight steps at Γ, and r²SCAN at one other k-point lined up the sheet and the film's middle by the potentials at their atoms. The insulator's edges are medians over 6 cells of the glass alone, which PET-MAD quenched and r²SCAN relaxed. They are from PBE0 with 1/ε∞ of exact exchange, in one snapshot of PET-MAD's zero-point and 300 K vibrations. The sheet is cut from the 2H crystal, as r²SCAN+rVV10 relaxes that. Its edges are the free sheet's in HSE06, each moved as spin–orbit coupling moves r²SCAN's. The code is our DFT code, but for the crystal, the spin–orbit shifts and the glass's ε∞, which are VASP's.", "check_against_measurements": {"summary": "This method failed its check, against 20 barriers for holes by photoemission on MoS₂ and WS₂ of one or more layers. A change of insulator was 1.31 eV off (root mean square), where 0.5 was allowed and predicting no change gives 1.28. The values were 1.0 eV off, and the worst, one each of TiO₂ and ZnO, 2.5 eV. Three changes of channel on silica were 0.95 eV off, against 0.57. Six conduction edges by internal photoemission were from 0.4 eV too low to 1.4 eV too high. These figures are from before hydrogen was tethered to the anions in the melt. The channel's gap, which the barrier for electrons subtracts, is unchecked, as are the density, the permittivity and the bonds.", "properties": {}}, "caveats": ["The barriers rest on the dipoles of the film's faces, which the potential and the assumed amount of hydrogen set, and the standard errors leave that out. The potential feels no long-range field, and nothing keeps a film unpolarised. So a stack's barriers are for the film's middle, between faces whose own can differ by 2 eV. An insulator that is grown on a sheet may meet it quite differently, and its screening of the sheet's gap isn't included.", "A stack has a gap if r²SCAN gives it over 0.3 eV at its one k-point. The others are averaged in, and the mean is unsound if they are the majority.", "By our own rule, a cell is partly crystallised if its cations' strongest Bragg peak is over half a perfect crystal's. Glassy ones have 0.15 to 0.4 of it, and some lie between.", "The hybrid's gaps of these glasses can miss those of real films by about 2 eV either way. Silica's is 9.9 eV against a measured 8.9 (Afanas'ev and Stesmans, 2000).", "The quick quench leaves defects in some films, such as molecules of water, or silicon with under four anions."], "this_stack": {"electron_barrier_ev": 1.639, "hole_barrier_ev": 5.418, "r2scan_gap_at_one_k_point_ev": 2.304}, "mean_of_all_stacks": {"electron_barrier_ev": 2.21, "hole_barrier_ev": 4.847, "percent_with_a_gap": 100.0}, "partly_crystallised": false, "strongest_bragg_peak_of_the_cations": 0.2, "closest_pair_across_without_hydrogen": {"atoms": "Se–O", "angstrom": 3.15}, "hydrogens_on_no_anion": 0, "oxygens_with_two_or_more_hydrogens": 0, "quench_ps": 15.0, "structure_from_learned_potential": {"lattice_angstrom": [[11.424, 0.0, 0.0], [-5.712, 9.894, 0.0], [0.0, 0.0, 26.736]], "sites_fractional": [["W", 0.169, 0.664, 0.0565], ["Se", 0.8358, 0.3307, 0.9945], ["Se", 0.833, 0.3291, 0.1186], ["W", 0.3343, 0.996, 0.0555], ["Se", 0.0024, 0.6643, 0.9947], ["Se", 0.0019, 0.6636, 0.1189], ["W", 0.1683, 0.1634, 0.0563], ["Se", 0.8355, 0.8301, 0.9941], ["Se", 0.8346, 0.8297, 0.1186], ["W", 0.335, 0.4975, 0.0561], ["Se", 0.0013, 0.1647, 0.9954], ["Se", 0.0016, 0.1634, 0.1189], ["W", 0.5004, 0.8288, 0.0556], ["Se", 0.1675, 0.4966, 0.9943], ["Se", 0.1688, 0.4974, 0.119], ["W", 0.501, 0.3299, 0.0558], ["Se", 0.1674, 0.9971, 0.9937], ["Se", 0.1694, 0.9977, 0.1185], ["W", 0.6677, 0.6635, 0.0562], ["Se", 0.3339, 0.3299, 0.9937], ["Se", 0.335, 0.3308, 0.1179], ["W", 0.8351, 0.9963, 0.0564], ["Se", 0.5016, 0.6631, 0.9934], ["Se", 0.5011, 0.6636, 0.1184], ["W", 0.6676, 0.1632, 0.0555], ["Se", 0.3343, 0.8292, 0.9932], ["Se", 0.3356, 0.8309, 0.1183], ["W", 0.8349, 0.4972, 0.0567], ["Se", 0.5009, 0.1633, 0.9931], ["Se", 0.5017, 0.1627, 0.1172], ["W", 0.0022, 0.8308, 0.0565], ["Se", 0.6686, 0.4971, 0.9941], ["Se", 0.6668, 0.496, 0.1184], ["W", 0.0015, 0.331, 0.0572], ["Se", 0.6687, 0.9962, 0.9936], ["Se", 0.6674, 0.996, 0.117], ["O", 0.5821, 0.1254, 0.6502], ["O", 0.509, 0.4841, 0.6576], ["Al", 0.9706, 0.4721, 0.4548], ["O", 0.4957, 0.3362, 0.476], ["O", 0.2077, 0.6336, 0.6916], ["O", 0.6708, 0.7576, 0.6742], ["B", 0.6876, 0.1426, 0.3441], ["Al", 0.0657, 0.1452, 0.3591], ["B", 0.0901, 0.133, 0.2608], ["O", 0.9595, 0.3166, 0.2286], ["O", 0.8903, 0.2458, 0.8547], ["O", 0.1848, 0.0975, 0.3695], ["O", 0.57, 0.0715, 0.7393], ["B", 0.8621, 0.7708, 0.5754], ["O", 0.9379, 0.5942, 0.4815], ["O", 0.9449, 0.0636, 0.7979], ["O", 0.6544, 0.0592, 0.2329], ["O", 0.4496, 0.8303, 0.7404], ["O", 0.4108, 0.4766, 0.2421], ["B", 0.7898, 0.6309, 0.2971], ["O", 0.4508, 0.0117, 0.8297], ["O", 0.2438, 0.8419, 0.5508], ["O", 0.5511, 0.9439, 0.5418], ["O", 0.8686, 0.3195, 0.4909], ["Al", 0.5317, 0.944, 0.7926], ["O", 0.7053, 0.3834, 0.7172], ["O", 0.3086, 0.8727, 0.6718], ["B", 0.4596, 0.6812, 0.8299], ["Al", 0.3046, 0.4256, 0.7765], ["Al", 0.8433, 0.5721, 0.5398], ["B", 0.5397, 0.0459, 0.5213], ["O", 0.8411, 0.7567, 0.31], ["O", 0.6791, 0.4998, 0.8632], ["B", 0.3483, 0.8115, 0.3776], ["Al", 0.9214, 0.2225, 0.6404], ["O", 0.8135, 0.526, 0.3142], ["O", 0.4786, 0.232, 0.8358], ["O", 0.9178, 0.8181, 0.4367], ["O", 0.6238, 0.1208, 0.4771], ["B", 0.4353, 0.3897, 0.4482], ["O", 0.0367, 0.4074, 0.6159], ["O", 0.2445, 0.1512, 0.8094], ["Al", 0.8517, 0.9092, 0.2978], ["O", 0.8779, 0.8871, 0.5929], ["O", 0.5258, 0.4654, 0.55], ["B", 0.2295, 0.72, 0.5649], ["Al", 0.5842, 0.5714, 0.6025], ["O", 0.3936, 0.1351, 0.4049], ["B", 0.2457, 0.3632, 0.3947], ["O", 0.6224, 0.0251, 0.3187], ["O", 0.8152, 0.2423, 0.3268], ["O", 0.9406, 0.7605, 0.5385], ["B", 0.493, 0.2684, 0.2635], ["O", 0.6552, 0.5908, 0.7662], ["O", 0.4176, 0.3801, 0.8037], ["Al", 0.7284, 0.7459, 0.7322], ["O", 0.1305, 0.5507, 0.4331], ["O", 0.3209, 0.6832, 0.5589], ["B", 0.3605, 0.5611, 0.2542], ["O", 0.0886, 0.1444, 0.8913], ["O", 0.8562, 0.544, 0.8042], ["B", 0.9492, 0.3138, 0.7216], ["B", 0.8114, 0.9931, 0.7933], ["O", 0.0665, 0.7384, 0.681], ["O", 0.5674, 0.8884, 0.6486], ["B", 0.9389, 0.9629, 0.6358], ["Al", 0.4935, 0.7739, 0.547], ["B", 0.7997, 0.5164, 0.85], ["O", 0.7653, 0.6385, 0.5887], ["O", 0.9448, 0.0827, 0.6407], ["O", 0.7376, 0.8544, 0.4143], ["B", 0.3016, 0.1658, 0.3937], ["Al", 0.6694, 0.2219, 0.7069], ["B", 0.6033, 0.7954, 0.6426], ["B", 0.3265, 0.2298, 0.2437], ["B", 0.7626, 0.168, 0.8384], ["O", 0.6904, 0.656, 0.4579], ["O", 0.8766, 0.3658, 0.4023], ["O", 0.1811, 0.6919, 0.7887], ["B", 0.1955, 0.7568, 0.6789], ["O", 0.8299, 0.2311, 0.6954], ["B", 0.8173, 0.9846, 0.3996], ["Al", 0.4844, 0.946, 0.6884], ["B", 0.9793, 0.7872, 0.6875], ["O", 0.6941, 0.4134, 0.5239], ["O", 0.3558, 0.5957, 0.7923], ["Al", 0.0756, 0.3708, 0.2758], ["B", 0.2749, 0.9088, 0.5062], ["O", 0.5151, 0.6186, 0.8544], ["O", 0.0558, 0.3227, 0.6944], ["B", 0.6637, 0.9941, 0.2742], ["Al", 0.7625, 0.2999, 0.5422], ["O", 0.1049, 0.6326, 0.5877], ["O", 0.7414, 0.8736, 0.7701], ["O", 0.6408, 0.1583, 0.389], ["Al", 0.4873, 0.0715, 0.4308], ["O", 0.1492, 0.3315, 0.8079], ["O", 0.8986, 0.0066, 0.3558], ["O", 0.3101, 0.4786, 0.6281], ["O", 0.4413, 0.6984, 0.258], ["O", 0.0357, 0.4298, 0.3343], ["B", 0.6434, 0.1465, 0.6055], ["B", 0.9069, 0.3504, 0.3544], ["Al", 0.7728, 0.2027, 0.4395], ["O", 0.5879, 0.163, 0.5607], ["O", 0.5695, 0.7221, 0.5963], ["Al", 0.1001, 0.1578, 0.8271], ["B", 0.7017, 0.4493, 0.2842], ["O", 0.4887, 0.8071, 0.8348], ["O", 0.6811, 0.5506, 0.2633], ["B", 0.0132, 0.4998, 0.5922], ["O", 0.8289, 0.0934, 0.4218], ["Al", 0.774, 0.5343, 0.7481], ["O", 0.0828, 0.5294, 0.8547], ["O", 0.5421, 0.7209, 0.4951], ["O", 0.18, 0.8795, 0.4709], ["O", 0.4534, 0.5136, 0.4527], ["B", 0.386, 0.4686, 0.6655], ["O", 0.8636, 0.7054, 0.716], ["O", 0.089, 0.2231, 0.2973], ["O", 0.2266, 0.5066, 0.2611], ["O", 0.38, 0.2376, 0.2923], ["O", 0.1865, 0.7614, 0.8735], ["B", 0.561, 0.6335, 0.47], ["Al", 0.18, 0.4735, 0.663], ["O", 0.8777, 0.5079, 0.8893], ["O", 0.1122, 0.2764, 0.4007], ["O", 0.4251, 0.9063, 0.4056], ["Al", 0.0213, 0.3731, 0.8207], ["B", 0.5269, 0.1435, 0.8367], ["O", 0.4061, 0.0122, 0.4963], ["O", 0.2974, 0.4817, 0.3723], ["Al", 0.0088, 0.7747, 0.4759], ["Al", 0.3006, 0.6859, 0.752], ["Al", 0.1838, 0.5423, 0.3745], ["O", 0.3207, 0.4533, 0.7123], ["O", 0.7823, 0.1992, 0.597], ["O", 0.3349, 0.3086, 0.4117], ["O", 0.1993, 0.1834, 0.2285], ["O", 0.7111, 0.9068, 0.2734], ["B", 0.7851, 0.7763, 0.4361], ["B", 0.5679, 0.4044, 0.5185], ["Al", 0.5751, 0.5263, 0.8248], ["O", 0.6676, 0.2059, 0.8452], ["O", 0.2702, 0.7113, 0.3513], ["B", 0.1535, 0.6677, 0.8371], ["O", 0.441, 0.254, 0.2154], ["O", 0.6219, 0.3146, 0.2794], ["O", 0.8857, 0.4612, 0.5742], ["O", 0.9556, 0.378, 0.7633], ["O", 0.7239, 0.0451, 0.8117], ["O", 0.9928, 0.9062, 0.6688], ["B", 0.3744, 0.2425, 0.8166], ["O", 0.9934, 0.0051, 0.2606], ["H", 0.5374, 0.7335, 0.2568], ["H", 0.6762, 0.0292, 0.2022], ["H", 0.8654, 0.255, 0.235], ["H", 0.5083, 0.519, 0.2435], ["H", 0.8254, 0.4692, 0.9191], ["H", 0.0085, 0.1408, 0.9041], ["H", 0.0006, 0.5182, 0.8765], ["H", 0.2507, 0.8507, 0.861]]}, "structure_after_r2scan": {"lattice_angstrom": [[11.424, 0.0, 0.0], [-5.712, 9.894, 0.0], [0.0, 0.0, 26.736]], "sites_fractional": [["W", 0.1646, 0.6329, 0.056], ["Se", 0.831, 0.3, 0.9932], ["Se", 0.829, 0.2989, 0.1182], ["W", 0.3303, 0.9656, 0.0552], ["Se", 0.9988, 0.6345, 0.9942], ["Se", 0.9975, 0.6329, 0.1185], ["W", 0.1642, 0.133, 0.0556], ["Se", 0.8312, 0.7994, 0.9931], ["Se", 0.8302, 0.799, 0.1185], ["W", 0.3304, 0.4661, 0.0552], ["Se", 0.9961, 0.1333, 0.9945], ["Se", 0.9972, 0.1329, 0.1184], ["W", 0.496, 0.7985, 0.0552], ["Se", 0.1632, 0.466, 0.9931], ["Se", 0.1646, 0.4661, 0.1185], ["W", 0.4965, 0.2989, 0.0553], ["Se", 0.1633, 0.9662, 0.9929], ["Se", 0.165, 0.9671, 0.1183], ["W", 0.664, 0.6332, 0.0556], ["Se", 0.3299, 0.299, 0.9925], ["Se", 0.3307, 0.3002, 0.1174], ["W", 0.8304, 0.9652, 0.0558], ["Se", 0.4973, 0.6327, 0.9927], ["Se", 0.4967, 0.6326, 0.1178], ["W", 0.6635, 0.1331, 0.055], ["Se", 0.3299, 0.7986, 0.9927], ["Se", 0.331, 0.7999, 0.1182], ["W", 0.8304, 0.4663, 0.056], ["Se", 0.4966, 0.1324, 0.9925], ["Se", 0.4972, 0.1323, 0.1175], ["W", 0.9975, 0.8003, 0.0561], ["Se", 0.6636, 0.4662, 0.9933], ["Se", 0.6627, 0.4655, 0.1181], ["W", 0.9969, 0.3004, 0.0562], ["Se", 0.6639, 0.9655, 0.9929], ["Se", 0.6632, 0.9655, 0.1169], ["O", 0.5861, 0.138, 0.6494], ["O", 0.5079, 0.4936, 0.6568], ["Al", 0.9702, 0.4808, 0.4532], ["O", 0.4915, 0.3381, 0.4782], ["O", 0.2074, 0.6452, 0.6933], ["O", 0.6726, 0.7669, 0.6732], ["B", 0.689, 0.1443, 0.3431], ["Al", 0.0642, 0.1464, 0.3595], ["B", 0.0927, 0.1322, 0.2628], ["O", 0.9669, 0.32, 0.2279], ["O", 0.8907, 0.2523, 0.8538], ["O", 0.1837, 0.0995, 0.3708], ["O", 0.5714, 0.0807, 0.7381], ["B", 0.8658, 0.7818, 0.5752], ["O", 0.9365, 0.6023, 0.4804], ["O", 0.9458, 0.0766, 0.7932], ["O", 0.663, 0.0604, 0.2322], ["O", 0.4492, 0.8394, 0.74], ["O", 0.4079, 0.4736, 0.2405], ["B", 0.7884, 0.6279, 0.3012], ["O", 0.4531, 0.0233, 0.8278], ["O", 0.248, 0.8598, 0.5536], ["O", 0.5555, 0.9529, 0.5404], ["O", 0.8695, 0.3288, 0.49], ["Al", 0.533, 0.9537, 0.7923], ["O", 0.7107, 0.3955, 0.7162], ["O", 0.3101, 0.8824, 0.6705], ["B", 0.459, 0.691, 0.8296], ["Al", 0.3028, 0.4364, 0.776], ["Al", 0.8427, 0.5822, 0.5389], ["B", 0.5436, 0.0554, 0.5203], ["O", 0.8406, 0.7538, 0.3145], ["O", 0.6773, 0.507, 0.8628], ["B", 0.3519, 0.8146, 0.3783], ["Al", 0.9252, 0.2349, 0.6411], ["O", 0.8139, 0.5232, 0.3177], ["O", 0.4837, 0.2452, 0.8262], ["O", 0.9215, 0.832, 0.4391], ["O", 0.625, 0.1284, 0.4758], ["B", 0.4378, 0.3936, 0.4478], ["O", 0.0394, 0.4231, 0.6172], ["O", 0.2476, 0.164, 0.7996], ["Al", 0.8537, 0.9066, 0.3], ["O", 0.8821, 0.8985, 0.5925], ["O", 0.5265, 0.4757, 0.55], ["B", 0.2309, 0.7363, 0.5674], ["Al", 0.5855, 0.5832, 0.6023], ["O", 0.3963, 0.141, 0.4044], ["B", 0.2445, 0.3655, 0.3957], ["O", 0.625, 0.0268, 0.318], ["O", 0.8171, 0.2439, 0.3267], ["O", 0.9458, 0.7704, 0.5392], ["B", 0.4934, 0.2676, 0.2661], ["O", 0.6561, 0.5995, 0.7655], ["O", 0.4178, 0.3938, 0.8019], ["Al", 0.7277, 0.754, 0.7318], ["O", 0.1291, 0.5575, 0.431], ["O", 0.32, 0.6969, 0.56], ["B", 0.3652, 0.5605, 0.2578], ["O", 0.1026, 0.1368, 0.885], ["O", 0.8564, 0.5528, 0.8048], ["B", 0.9514, 0.3236, 0.7224], ["B", 0.8118, 0.0038, 0.791], ["O", 0.0688, 0.7513, 0.6824], ["O", 0.5704, 0.9002, 0.6483], ["B", 0.941, 0.974, 0.6357], ["Al", 0.4918, 0.7822, 0.5468], ["B", 0.7969, 0.5197, 0.8504], ["O", 0.7662, 0.6499, 0.5879], ["O", 0.947, 0.094, 0.6404], ["O", 0.736, 0.8605, 0.4177], ["B", 0.3015, 0.169, 0.394], ["Al", 0.6716, 0.2322, 0.7069], ["B", 0.6056, 0.8065, 0.642], ["B", 0.3284, 0.2298, 0.2451], ["B", 0.7641, 0.1782, 0.8366], ["O", 0.6984, 0.6714, 0.4656], ["O", 0.8749, 0.3717, 0.4013], ["O", 0.1813, 0.7079, 0.7908], ["B", 0.1968, 0.7676, 0.6794], ["O", 0.8319, 0.2403, 0.6961], ["B", 0.8172, 0.9897, 0.4012], ["Al", 0.4853, 0.955, 0.6884], ["B", 0.9805, 0.7987, 0.688], ["O", 0.694, 0.4218, 0.5247], ["O", 0.3521, 0.6046, 0.7926], ["Al", 0.0784, 0.3723, 0.2758], ["B", 0.2784, 0.9199, 0.5075], ["O", 0.5175, 0.6303, 0.8529], ["O", 0.0575, 0.3327, 0.6944], ["B", 0.6692, 0.9953, 0.2738], ["Al", 0.7674, 0.3122, 0.5422], ["O", 0.1057, 0.6493, 0.5901], ["O", 0.7406, 0.8822, 0.7688], ["O", 0.6411, 0.1612, 0.3878], ["Al", 0.4889, 0.0757, 0.4297], ["O", 0.1487, 0.3399, 0.8073], ["O", 0.8971, 0.0071, 0.3578], ["O", 0.3095, 0.4911, 0.6275], ["O", 0.4505, 0.6959, 0.2649], ["O", 0.0355, 0.432, 0.3341], ["B", 0.6479, 0.1578, 0.6052], ["B", 0.907, 0.3539, 0.3537], ["Al", 0.7738, 0.21, 0.4387], ["O", 0.5933, 0.1725, 0.5598], ["O", 0.5703, 0.7331, 0.5957], ["Al", 0.1023, 0.164, 0.8225], ["B", 0.7007, 0.4468, 0.288], ["O", 0.4866, 0.8165, 0.8339], ["O", 0.6787, 0.5478, 0.2683], ["B", 0.016, 0.515, 0.5935], ["O", 0.8306, 0.1002, 0.4227], ["Al", 0.7766, 0.5445, 0.7486], ["O", 0.0802, 0.5384, 0.8548], ["O", 0.5278, 0.7178, 0.495], ["O", 0.1836, 0.8851, 0.4717], ["O", 0.4673, 0.5216, 0.4486], ["B", 0.3854, 0.48, 0.6646], ["O", 0.8644, 0.7159, 0.7159], ["O", 0.0883, 0.2239, 0.2982], ["O", 0.2332, 0.5097, 0.2684], ["O", 0.3805, 0.2404, 0.2945], ["O", 0.152, 0.7638, 0.8746], ["B", 0.5629, 0.6398, 0.4715], ["Al", 0.183, 0.4867, 0.665], ["O", 0.8694, 0.5006, 0.8889], ["O", 0.1113, 0.2777, 0.4013], ["O", 0.4279, 0.9083, 0.4069], ["Al", 0.0221, 0.3817, 0.8216], ["B", 0.5299, 0.1557, 0.832], ["O", 0.409, 0.0212, 0.4964], ["O", 0.2973, 0.4853, 0.3745], ["Al", 0.0121, 0.7836, 0.4762], ["Al", 0.2991, 0.6992, 0.7546], ["Al", 0.1843, 0.5467, 0.3727], ["O", 0.3191, 0.465, 0.7113], ["O", 0.7876, 0.2129, 0.5971], ["O", 0.3343, 0.3112, 0.4125], ["O", 0.2009, 0.1827, 0.2304], ["O", 0.7157, 0.9072, 0.2749], ["B", 0.7884, 0.7882, 0.4404], ["B", 0.5669, 0.4112, 0.5196], ["Al", 0.5754, 0.5354, 0.8245], ["O", 0.6705, 0.2188, 0.8408], ["O", 0.2742, 0.7168, 0.3508], ["B", 0.1414, 0.6767, 0.8382], ["O", 0.4435, 0.2515, 0.2179], ["O", 0.6217, 0.3123, 0.2831], ["O", 0.8896, 0.4747, 0.5735], ["O", 0.9593, 0.3896, 0.7636], ["O", 0.7244, 0.0539, 0.8102], ["O", 0.9934, 0.9169, 0.6689], ["B", 0.3764, 0.2542, 0.8096], ["O", 0.9998, 0.003, 0.2655], ["H", 0.5457, 0.7308, 0.2597], ["H", 0.6818, 0.0274, 0.2015], ["H", 0.8716, 0.258, 0.2308], ["H", 0.505, 0.5151, 0.2377], ["H", 0.8204, 0.4713, 0.92], ["H", 0.0292, 0.1252, 0.9058], ["H", 0.9965, 0.5218, 0.8777], ["H", 0.2057, 0.8568, 0.8639]]}, "definitions": "The barrier for holes is the channel's valence edge less the insulator's, and that for electrons is the insulator's conduction edge less the channel's. By our own rule, the glass's valence edge passes over one filled level for every 20 anions, which in oxides usually puts it 0.2 to 0.7 eV under the highest, and with nitrogen can put it further. Its conduction edge passes over up to as many empty levels that are spread over fewer than ten atoms.", "run_times": ["r²SCAN and HSE06 on the channel in our DFT code, 2 runs (3 to 12 atoms): 24 to 45 s each on 16 vCPUs (AMD EPYC, Intel Xeon).", "melt, quench and vibrations of the glass with PET-MAD, 6 runs (125 atoms): 2,730 to 4,845 s each on 4 vCPUs (AMD EPYC).", "r²SCAN relaxation of the glass in our DFT code, 6 runs (125 atoms): 120 to 436 s each on 16 vCPUs (AMD EPYC, Intel Xeon).", "levels of the glass in our DFT code, once with HSE06 and twice with dielectric-dependent PBE0, 6 runs (125 atoms): 251 to 324 s each on 16 vCPUs (AMD EPYC, Intel Xeon).", "melt and quench of the film with PET-MAD, 16 runs (162 atoms): 988 to 3,281 s each on 4 vCPUs (AMD EPYC, Intel Xeon).", "relaxation of the sheet on the film with PET-MAD and D3, 16 runs (198 atoms): 589 to 755 s each on 4 vCPUs (AMD EPYC).", "r²SCAN+rVV10 relaxation of the stack in our DFT code, 16 runs (198 atoms): 75 to 157 s each on 16 vCPUs (AMD EPYC, Intel Xeon)."]}